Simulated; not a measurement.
{"formula": "Rb2Pa3UO12", "space_group": "R-3m", "property": "magnetic ground state among collinear orders", "method": {"name": "r²SCAN", "program": "dft", "known_error": "On oxides and halides that come out as metals without a U in our tests, it told rightly whether a magnet has a net moment or is an antiferromagnet in 25 of 44, and gave moments to 32 of 38 that have no magnetic order. Its competing phases and elements may have used any of our builds. Put on one zero, their energies agreed within 0.13 meV per atom in nine of ten, but about one magnetic run in fifty ended in another state."}, "notes": ["The moments are spins alone, and a site's is that within a sphere whose radius is about 0.4 of its atom's shortest bond.", "A label such as O1 counts that element's sites, in the structure's order.", "The values with spin–orbit coupling rest on a further run, with no atom moved and the spins started along c. All the others leave it out.", "Few compounds of Pa have been made, so a missing competing phase is likelier than usual.", "Without a U, r²SCAN can turn an insulating oxide or halide with moments into a metal.", "r²SCAN can give a metal moments that are too large, or that the real one lacks, and can choose the wrong order."], "caution": "Some of these results are doubtful; see the notes after them.", "structure": {"cell": {"a": 7.983, "c": 19.724}, "sites": [["Rb", "6c", 0, 0, 0.3958], ["Pa", "9d", 0.5, 0, 0.5], ["U", "3a", 0, 0, 0], ["O", "18h", 0.1229, 0.8771, 0.9399], ["O", "18h", 0.1313, 0.8687, 0.1885]], "relaxed_in": "r²SCAN", "starting_structure": "a calculated one from the Alexandria database"}, "values": {"magnetic_order": "ferromagnetic", "kind_of_order_is_decided_in_this_method": false, "net_moment_μB_per_formula_unit": 0.74, "magnetisation_T": 0.024, "site_moments_μB": {"O1": 0.06, "O2": 0.06}, "spin_polarisation_at_fermi_level_percent": -47, "with_spin_orbit": {"net_spin_moment_μB_per_formula_unit": 0.0}, "without_it_on_the_same_k_points": {"net_spin_moment_μB_per_formula_unit": 0.63}, "list_of_orders": [{"order": "parallel spins", "energy_meV_per_magnetic_atom": 0}, {"order": "no moments", "energy_meV_per_magnetic_atom": 0.7}]}, "ground_state": {"method": "r²SCAN", "program": "dft", "energy_above_hull_meV_per_atom": 126}, "notes_on_the_results": {"notes": ["By their coarse meshes of k-points, the list's energies can be several meV off.", "The polarisation is averaged over about 0.1 eV, and is negative since it favours the minority spin.", "The magnetic order is undecided, since the lowest states are too close to rank with confidence. One of them has no moments, and the values are for another.", "This is the lowest state found from five collinear starts. The list's distances and energies, per O, are from rougher runs with fewer k-points, on the structure relaxed from parallel spins. With the two compared states relaxed and with the full k-points, the best other state lies 0.6 meV per O higher.", "The ground state's Fermi level lies about 0.3 eV below a gap of about 2.1 eV, with 1 hole between them for every 18 atoms. It isn't a half-metal: the majority spin has a gap of 2.22 eV, but the Fermi level lies 0.15 eV below it.", "Its states at the Fermi level have no value with spin–orbit coupling, since the ground state and the further runs with it and without it don't all have the same net moment, which may or may not be the coupling's doing.", "The moments vanish in a run with spin–orbit coupling, so the magnetic order that is given may exist only without it."]}}